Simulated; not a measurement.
{"formula": "BaB4O7", "space_group": "Pmn2_1", "property": "piezoelectric response", "method": {"name": "r²SCAN, from the Berry phases and stresses of strained cells, the Born charges and the vibrations at Γ, at 0 K", "program": "dft", "known_error": "In our tests of r²SCAN on three crystals like wurtzite, d₃₃ was 2 to 20% from the measured one, and a soft crystal's coefficients, or those whose electrons' and atoms' parts largely cancel, can be much further off."}, "notes": ["The coefficients are the independent ones of one domain, in Voigt's notation, with x along a and y in the plane of a and b. e is for a held strain, and d for a free crystal. Both change sign in the inverted crystal.", "The remaining notes are on the crystal's structure and ground state.", "The gap in r²SCAN is typically 20 to 30% too narrow, by our tests."], "structure": {"cell": {"a": 10.951, "b": 4.52, "c": 4.301}, "sites": [["Ba", "2a", 0, 0.2199, 0], ["B", "4b", 0.1232, 0.6752, 0.4689], ["B", "4b", 0.2481, 0.8219, -0.0026], ["O", "2a", 0, 0.7529, 0.5701], ["O", "4b", 0.1377, 0.7347, 0.1404], ["O", "4b", 0.1482, 0.3656, 0.5344], ["O", "4b", 0.2174, 0.8766, 0.6441]], "relaxed_in": "r²SCAN", "starting_structure": "a calculated one from the Alexandria database"}, "values": {"largest_longitudinal_e_C_per_m2": 0.41, "largest_longitudinal_d_pC_per_N": 1.9, "largest_shear_d_pC_per_N": 3.3, "size_of_hydrostatic_d_pC_per_N": 1.4, "largest_longitudinal_g_mV_m_per_N": 22.5, "largest_thickness_coupling_k2_percent": 0.6, "largest_shear_thickness_coupling_k2_percent": 1.8, "largest_clamped_film_e31f_C_per_m2": 0.81, "largest_harvesting_figure_GPa": 7.7, "e_C_per_m2": {"e15": -0.19, "e24": -0.09, "e31": -0.43, "e32": -0.72, "e33": 0.41}, "d_pC_per_N": {"d15": -1.4, "d24": -0.8, "d31": -1.2, "d32": -2.1, "d33": 1.9}, "elastic_constants_GPa": {"C11": 313, "C12": 104, "C13": 84.0, "C22": 348, "C23": 73.1, "C33": 344, "C44": 114, "C55": 142, "C66": 146}}, "ground_state": {"method": "r²SCAN", "program": "dft", "energy_above_hull_meV_per_atom": 0, "magnetic_order": "none"}, "notes_on_the_results": {"notes": ["The longitudinal e is largest in size along c, at +0.41 C/m². Of that, +0.61 comes from the electrons with the atoms held, and −0.20 from the atoms' shifts, to which the vibration at 142 cm⁻¹ (52% Ba, 37% O and 11% B, by kinetic energy) gives −0.48.", "A plate's most nearly longitudinal thickness vibration has a coupling k² of up to 0.6%, with the plate's normal along c. Along it, the static permittivity with the cell held is 9.4, and the stiffness against stretching is 344 GPa. A shear thickness vibration's k² is up to 1.8%, with the normal along (x, y, z) = (0.00, 0.56, 0.83). Its motion is along (x, y, z) = (0.00, 0.85, −0.52), with an e of 0.45 C/m² in size and a stiffness at zero field of 133 GPa. The static permittivity along that normal is 9.4.", "In a film that its substrate holds in the plane, the transverse coefficient e₃₁,f, which is the charge on its faces for a stretch in the plane, is up to 0.81 C/m² in size, with the film's normal along c. With that normal, e₃₁,f is −0.81 C/m² for a stretch along (x, y, z) = (0.00, 1.00, 0.00), against −0.54 for one across that. Of the −0.81, −0.38 comes from the electrons with the atoms held, and −0.43 from the atoms' shifts, to which the vibration at 687 cm⁻¹ (56% O and 44% B, by kinetic energy) gives −0.35. The harvesting figure e₃₁,f²/ε is up to 7.7 GPa, with the normal along c, where the film's relative permittivity is 9.5.", "In size, the largest longitudinal d is 1.9 pC/N, along c. The largest voltage coefficient g of a plate with electrodes on its faces, which is d over the free crystal's permittivity, both along its normal, is 22.5 mV m/N, along c. The largest shear coefficient of any cut is 3.3 pC/N in size, with the field along (x, y, z) = (0.00, 0.55, 0.83), and the shear in a plane that contains the field. The hydrostatic coefficient, which is the polarisation that an equal pressure on all sides gives, is 1.4 pC/N in size. For a field along the polar axis, in whichever sense gives the larger result, the least of the three principal strain coefficients is −1.9 pC/N."]}, "run_times": {"this_property": ["r²SCAN DFPT Γ-point phonons, permittivity and Born charges with their ground state (24 atoms, 48 k-points, further k-points of its own for the field's response): 33 s on 16 vCPUs (AMD EPYC).", "r²SCAN single point with Berry-phase polarisation, 7 runs (24 atoms, 108 k-points): 15 to 25 s each on 4 vCPUs (AMD EPYC), summing to 2.6 min.", "Together these used 19 vCPU-minutes."]}}